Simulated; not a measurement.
{"formula": "NbV2Au2", "space_group": "I4/mmm", "property": "magnetic moments under pressure", "method": {"name": "r²SCAN, from cells of slightly less and more volume with the shape and atoms relaxed, at 0 K", "program": "dft", "known_error": "In our tests of r²SCAN on three strongly magnetic metals, the net moment's fall with pressure was within 12% of the measured one in two of them, but three times too small in YFe₂, and in 29 crystals whose d ln m/d ln V was 1 or more, another meta-GGA found no magnetic order in half, and typically differed by a factor of two in the rest."}, "notes": ["r²SCAN can give V, Cr or Mn moments that are too large, or that the real metal lacks, and may then make it far too soft. In one test, on ten metals in which a third or more of the atoms were of those elements and had at least 1 μB, three bulk moduli were 24 to 43% below the measured ones, and the rest within 18%.", "The values leave out spin–orbit coupling.", "The remaining notes are on the crystal's structure and ground state.", "r²SCAN can give a metal moments that are too large, or that the real one lacks, and can choose the wrong order.", "r²SCAN's large moments on V made several metals' volumes over 5% too large in our tests."], "values": {"log_moment_slope_with_log_volume": 2.26, "hydrostatic_bulk_modulus_GPa": 146}, "structure": {"cell": {"a": 3.284, "c": 15.122}, "sites": [["Nb", "2a", 0, 0, 0], ["V", "4e", 0, 0, 0.4028], ["Au", "4e", 0, 0, 0.1952]], "relaxed_in": "r²SCAN", "starting_structure": "a calculated one from the Open Quantum Materials Database"}, "ground_state": {"method": "r²SCAN", "program": "dft", "energy_above_hull_meV_per_atom": 24, "magnetic_order": "antiferromagnetic"}, "notes_on_the_results": {"notes": ["With 2% less and more volume (steps of 0.02 in ln V), and the shape and atoms relaxed, in the same magnetic order, the pressure changes by +3.06 and −2.77 GPa, which is a bulk modulus of 146 GPa. Each 1% of volume changes a by 0.38% and c by 0.25%.", "The integral of the spin density's size, which is 0.95 μB per atom, changes by −4.65% when squeezed and by +4.40% when stretched, so d ln m/d ln V is 2.26."]}, "run_times": {"this_property": ["r²SCAN relaxation in a fixed cell, 8 runs (10 atoms, 576 k-points, spin-polarised): from 15 s (1 step) to 1.7 min (3 steps) on 16 vCPUs, summing to 5.5 min."]}}